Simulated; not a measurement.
{"formula": "Sr2MgIn3Ga4", "space_group": "P-4m2", "property": "optical response and colour of a metal", "method": {"name": "r²SCAN", "program": "dft", "known_error": "In our tests on 21 metals, its reflectance near 633 nm missed the measured one by 4 percentage points in the median, but by 19 to 28 in copper, TiN and AuAl₂, and in an earlier test by 38 in VN."}, "notes": ["The spectrum is that of independent particles, without local fields or spin–orbit coupling. The free electrons' damping isn't calculated, but taken as 0.1 eV. The transitions between bands are smeared by 0.1 eV, and their lifetimes, which would smooth peaks and dips, are left out.", "A reflectance is a flat surface's at normal incidence, and the colour is that of its mirror reflection in daylight. They and ε are means over polarisations. The film is free-standing and has that mean ε, and the sunlight is AM1.5G. The sphere is far smaller than the wavelength, and a value for a range is a mean over photon energy.", "The lowest plasmon is taken as the first energy at which ε₁ rises through zero with an ε₂ under 2, or under 5 if that zero is sharp. The strongest peak of energy loss can lie far higher. Over 8 eV ε₁ often grazes zero, so the plasmon can be many eV wide, and another zero could have counted. Its energy hasn't been tested against measurement."], "structure": {"cell": {"a": 4.601, "c": 11.601}, "sites": [["Sr", "2g", 0, 0.5, 0.2562], ["Mg", "1a", 0, 0, 0], ["In", "1b", 0.5, 0.5, 0], ["In", "2g", 0, 0.5, 0.6332], ["Ga", "1c", 0.5, 0.5, 0.5], ["Ga", "1d", 0, 0, 0.5], ["Ga", "2g", 0, 0.5, 0.8626]], "relaxed_in": "r²SCAN", "starting_structure": "a calculated one from the Alexandria database"}, "values": {"unscreened_plasma_energy_of_free_electrons_eV": 4.23, "least_unscreened_plasma_energy_over_polarisations_eV": 2.38, "polarisation_of_plasmon_and_onset": "across c", "lowest_plasmon_eV": 11.85, "interband_onset_eV": null, "reflectance_percent": {"450 nm": 59, "550 nm": 59, "633 nm": 58, "650 nm": 56}, "permittivity_at_633_nm": {"ε1": 3.9, "ε2": 29}, "interband_ε2": {"0.5 eV": 42, "0.75 eV": 24, "1 eV": 19, "1.25 eV": 23, "1.5 eV": 27, "2 eV": 30, "3 eV": 20, "5 eV": 4.5}, "colour_CIELAB": {"L*": 81, "a*": 1, "b*": 0, "C*": 1}, "sunlight_absorbed_by_an_opaque_piece_percent": 40, "daylight_through_a_10_nm_film_percent": 17, "width_of_hyperbolic_range_eV": 0.0, "absorption_of_a_small_sphere_in_water_um2_per_um3": {"400 to 700 nm": 11, "700 to 1350 nm": 5.4}, "mean_interband_ε2_from_800_to_2500_nm": 25}, "ground_state": {"method": "r²SCAN", "program": "dft", "energy_above_hull_meV_per_atom": 34, "magnetic_order": "none"}, "notes_on_the_results": {"notes": ["The free electrons' plasma energy is 4.23 eV (4.9 across c and 2.4 along c). The plasmon is given for light polarised across c, where the crystal conducts best. That polarisation's ε₁ first rises through zero at 1.30 eV, but with an ε₂ of 18 that is too damped to count as a plasmon. The lowest zero that is sharp, or has little loss, is the plasmon at 11.85 eV.", "Up to 8 eV, the mean ε₂ of the transitions between bands has a local peak of 30 at 2.0 eV. For light polarised across c, the ε₂ of the transitions between bands is already over 1 at 0.3 eV, the lowest energy that is looked at, so no onset is given. A clear window, in which it stays under 1 just above the plasmon, is looked for only where the plasmon lies under 5 eV.", "At 633 nm, by axis, ε is 6.3 + 29i across c and −0.81 + 31i along c. Depending on the polarisation, it reflects 56% across c and 61% along c, a contrast of 4 points by the unrounded values.", "The absorption of a small sphere of it in water has no strong, clear peak between 0.5 and 5 eV, but rises to 101 μm² per μm³ by 5 eV. The sphere's plasmon needs ε₁ near −3.5 and a small ε₂.", "From 0.65 eV to 1.30 eV, ε₁ is negative for one polarisation and positive for another, and that is the widest of several such stretches. But to count as hyperbolic it has to be larger in size than ε₂ in both, and no such range is 0.05 eV wide. Within that stretch it comes nearest at 0.88 eV, where ε is −23 + 23i across c and 18 + 18i along c."]}, "run_times": {"this_property": ["r²SCAN single point with independent-particle optics (10 atoms, 256 k-points, 128-point k-mesh for the optics, 140 bands, k·p interpolation between the k-points): 2.1 min on 4 vCPUs (AMD EPYC)."]}}